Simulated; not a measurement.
{"formula": "Te2Se", "space_group": "P6_3mc", "property": "effective masses", "method": {"name": "r²SCAN+rVV10 without spin–orbit coupling or phonons, as the bare bands' conductivity masses, averaged over each edge's carriers at 300 K", "program": "The DFT code and BoltzTraP2 26.3.1"}, "notes": ["A carrier's mass is the harmonic mean over directions.", "The distance to the next band is the least at one k-point, among the states within 0.1 eV of the edge.", "Spin–orbit coupling on its heavy atoms can change the masses markedly.", "Coordinates of k are in the reciprocal axes of the conventional cell.", "The remaining notes are on the crystal's structure and ground state.", "Without spin–orbit coupling, a narrow gap in r²SCAN+rVV10 of a compound of Sb, Te, Hg or Tl can be too wide as well as too narrow.", "With spin–orbit coupling a gap in r²SCAN+rVV10 is usually too narrow, so it needn't be nearer the real one than the gap without."], "caution": "Some of these results are doubtful; see the notes after them.", "values": {"electron_mass_mₑ": 0.14, "electron_masses_by_direction_mₑ": {"in the ab plane": 0.12, "along c": 0.24}, "electron_density_of_states_mass_mₑ": 0.47, "effective_density_of_conduction_states_at_300_K_per_cm3": 8e+18, "conduction_bottom_at": "near k = (0.19, 0, 0)", "distance_to_the_next_conduction_band_eV": 0.38, "hole_mass_mₑ": 0.42, "hole_masses_by_direction_mₑ": {"in the ab plane": 0.44, "along c": 0.4}, "hole_density_of_states_mass_mₑ": 2.2, "effective_density_of_valence_states_at_300_K_per_cm3": 8.4e+19, "valence_top_at": "near k = (0.2, 0.2, 0)", "distance_to_the_next_valence_band_eV": 0.01}, "structure": {"cell": {"a": 4.07, "c": 12.738}, "sites": [["Te", "2a", 0, 0, 0], ["Te", "2b", "1/3", "2/3", 0.1472], ["Se", "2b", "1/3", "2/3", 0.7738]], "relaxed_in": "r²SCAN+rVV10", "starting_structure": "a calculated one from the Open Quantum Materials Database"}, "ground_state": {"method": "r²SCAN+rVV10", "program": "dft", "energy_above_hull_meV_per_atom": 56, "magnetic_order": "none"}, "notes_on_the_results": {"notes": ["The conduction band comes within 0.02 eV of its bottom at a point near k = (0.19, 0, 0) too.", "HSE06 puts the conduction bottom at Γ, so the electrons' masses may differ from these.", "The remaining notes are on the crystal's structure and ground state.", "The crystal's relaxation began in space group Cmc2_1 with 6 atoms in the primitive cell, and ended within 0.03 Å of the higher symmetry of space group P6_3mc.", "The crystal lies 56 meV per atom above another structure of this formula, one from our own calculations in space group C2, whose strongest bonds, judged by their lengths, form chains."], "on_the_method": {"known_error": "Spin–orbit coupling takes much of this crystal's gap, so these masses can be far off, which our tests don't cover."}}, "run_times": {"this_property": ["r²SCAN+rVV10 single point with band energies, 2 runs (6 atoms, 128 k-points): 18 s (bands at 2 k-points) and 29 s (bands at 62 k-points) on 4 vCPUs (AMD EPYC).", "r²SCAN+rVV10 single point with band energies, 5 runs (6 atoms, 128 k-points): from 12 s (bands at 178 k-points) to 33 s (bands at 320 k-points) on 16 vCPUs, summing to 1.8 min.", "BoltzTraP2, band interpolation and Boltzmann transport (6 atoms, 5 bands, 737 irreducible k-points): 56 s on 4 vCPUs (AMD EPYC).", "Together these used 36 vCPU-minutes."]}}